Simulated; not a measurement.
{"formula": "HfZrPdCu", "space_group": "Amm2", "property": "Bader charges", "method": {"name": "r²SCAN, with Bader's analysis of the density", "program": "our DFT code", "known_error": "In our tests on over 100 crystals, our DFT code's and VASP's mean charges of an element differed by 0.01 e in the median, and by about 0.3 e at most, in perchlorates, where our DFT code's match a calculation with all the electrons."}, "notes": ["A Bader charge is not an oxidation state: in a salt it's usually smaller, and in an alloy it also counts how the atoms share the space.", "Our own script averages the atoms' charges, and gives any maximum of the density on a bond between two like atoms of a non-metal or metalloid to those atoms.", "Electrons between the atoms, as in an electride, count as an atom's unless the density has a maximum there.", "The values leave out spin–orbit coupling."], "caution": "The crystal's structure or ground state is in some doubt; see the notes after the results.", "values": {"mean_charges_e": {"Hf": 1.51, "Zr": 1.47, "Pd": -1.73, "Cu": -1.25}, "mean_basin_volumes_Å3": {"Hf": 15.3, "Zr": 15.3, "Pd": 22.7, "Cu": 18.9}}, "structure": {"cell": {"a": 4.252, "b": 3.309, "c": 10.257}, "sites": [["Hf", "2a", 0, 0, 0], ["Zr", "2b", 0.5, 0, 0.2902], ["Pd", "2b", 0.5, 0, 0.5652], ["Cu", "2a", 0, 0, 0.7271]], "relaxed_in": "r²SCAN", "starting_structure": "a calculated one from the Alexandria database"}, "ground_state": {"method": "r²SCAN", "program": "our DFT code", "energy_above_hull_meV_per_atom": 45, "magnetic_order": "antiferromagnetic", "kind_of_order_is_decided_in_this_method": false}, "notes_on_the_results": {"notes": ["The remaining notes are on the crystal's structure and ground state.", "The magnetic order is undecided, since the lowest states are too close to rank with confidence. DFT often gives a metal weak moments that the real one lacks, so this one's may not be real."]}, "run_times": {"this_property": ["Our DFT code, r²SCAN single point with Bader charges (8 atoms, 1,440 k-points, spin-polarised): 5.7 min on 16 vCPUs (Intel Xeon)."]}}